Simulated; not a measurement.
{"formula": "NaZnPuO5", "space_group": "C2/c", "property": "refractive index and optical absorption", "method": {"name": "r²SCAN by independent particles, moved to HSE06's gap, without excitons, local fields, phonons or spin–orbit coupling", "program": "dft", "known_error": "We have no test on magnets, and in our tests on 54 other crystals with direct gaps over 1.2 eV, it missed the refractive index measured below the gap by 3% on average."}, "notes": ["In a magnet one shift for all transitions is crude, and those within an ion's own shell, which colour many such crystals, are missing. With Pu, spin–orbit coupling could lower the edge by anything from almost nothing to about 1.2 eV, and no value from this spectrum is corrected for that. If p, d or f levels of Pu form a band edge, spin–orbit coupling mixes them, which can brighten a weak or forbidden transition, though not one that parity forbids. r²SCAN misplaces the f levels of Pu, so the transitions from or to them are unreliable.", "Spin–orbit coupling, which is left out, splits a partly filled f shell, and may change the gap and this spectrum markedly.", "The onsets share the error of HSE06's gap. We have no test on such magnets, and in our tests on four magnetic dioxides of actinides HSE06 missed the measured gap by 0.3 eV on average.", "The remaining notes are on the crystal's structure and ground state.", "A partly filled 5f shell has several states in r²SCAN, and a calculation can end in one that is up to 0.1 eV per atom above the lowest, with another gap and another ranking of the magnetic orders.", "r²SCAN puts the filled 5f levels of plutonium too high and the empty ones too low, so the real gap may be much wider than r²SCAN's, as it was by 1.5 to 2 eV in our tests of three dioxides.", "With spin–orbit coupling a gap in r²SCAN is usually too narrow, so it needn't be nearer the real one than the gap without.", "r²SCAN can choose the wrong magnetic order, or give one to a crystal that really has none."], "caution": "The crystal's structure or ground state is in some doubt; see the notes after the results.", "structure": {"cell": {"a": 6.848, "b": 9.327, "c": 7.911, "beta": 115.82}, "sites": [["Na", "4e", 0, 0.0825, 0.25], ["Zn", "4e", 0, 0.4453, 0.25], ["Pu", "4c", 0.25, 0.25, 0], ["O", "4e", 0, 0.8289, 0.25], ["O", "8f", 0.0325, 0.3106, 0.0788], ["O", "8f", 0.2501, 0.4383, 0.8893]], "relaxed_in": "r²SCAN", "starting_structure": "a calculated one from the Alexandria database"}, "values": {"refractive_index_at_long_wavelengths": 2.19, "electronic_permittivity": 4.81, "refractive_index_at_589_nm": 2.35, "refractive_index_at_589_nm_by_polarisation": {"along b": 2.32, "at 19° from a": 2.32, "at 45° from c": 2.41}, "birefringence_at_long_wavelengths": 0.027, "birefringence_at_589_nm": 0.088, "abbe_number": 8.3, "onset_of_direct_absorption_at_1_per_μm_eV": 3.04, "onset_above_band_gap_eV": 0.25, "onset_of_direct_absorption_at_10_per_μm_eV": 3.18, "direct_absorption_at_589_nm_per_μm": 0, "efficiency_of_an_ideal_solar_cell_0.5_μm_thick_by_direct_absorption_percent": 4.2}, "ground_state": {"method": "r²SCAN", "program": "dft", "energy_above_hull_meV_per_atom": 96, "magnetic_order": "antiferromagnetic"}, "notes_on_the_results": {"notes": ["Every transition is moved up by 1.28 eV, which makes the least direct gap 2.79 eV, as in HSE06. That is also its band gap.", "The transition across r²SCAN's least direct gap is forbidden or nearly so: its Kane energy 2|p|²/m is under 0.01 eV. No transition at that point up to 3.0 eV higher has a mean Kane energy of 1 eV.", "The polarisations' onsets lie close together: their spread, from where one reaches 1 per μm to where all do, is 0.06 eV.", "Up to 10 eV, the mean ε₂, smoothed by 0.1 eV, has peaks of 5.1 at 3.5 eV and 6.9 at 6.4 eV.", "Sunlight (AM1.5G) offers 3.2 mA/cm² above the band gap of 2.79 eV, of which a film 500 nm thick on a mirror, with no reflection at its front, absorbs 1.9. With only the radiative loss of a perfect absorber with that gap, a film's efficiency would be 4.2%.", "The remaining notes are on the crystal's structure and ground state.", "The ground state's moments on plutonium are the spins alone, without the orbital moments that spin–orbit coupling brings. The real moments on plutonium, and their order, may be quite different, or they may vanish.", "The ground state's band edges weren't searched for again with spin–orbit coupling, so its gap with that may be too wide."]}, "run_times": {"this_property": ["HSE06 single point with band energies (32 atoms, 3×3×3 k-mesh, bands at 7 k-points, spin-polarised): 23 min on 16 vCPUs (Intel Xeon).", "HSE06 single point with band energies (32 atoms, 3×3×3 k-mesh, bands at 7 k-points, spin-polarised): 9.6 min on 32 vCPUs (Intel Xeon).", "PBEsol+U single point, 2 runs (32 atoms, 6 k-points, spin-polarised): 24 to 26 s each on 4 vCPUs (Intel Xeon).", "PBEsol+U search for the lowest filling of the orbitals (32 atoms, 6 k-points, spin-polarised, light settings): 42 s on 4 vCPUs (Intel Xeon).", "r²SCAN single point with independent-particle optics, 2 runs (32 atoms, 90 k-points, spin-polarised): 51 s (1 k-point for the optics, 94 empty bands) and 56 min (145 empty bands, k·p interpolation between the k-points) on 16 vCPUs (Intel Xeon).", "Together these used 27 vCPU-hours."]}}